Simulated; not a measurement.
{"formula": "Sr2Cr2F10·H2O", "space_group": "Cmce", "property": "orbital make-up of the electronic states", "method": {"name": "r²SCAN+U (U = 1 eV on Cr), with Löwdin's projections of the states", "program": "our DFT code", "known_error": "In our tests on eleven compounds of Cr to Ni, VASP's U, which acts on other orbitals than our DFT code's, gave the d states 1 to 9 points more of the valence edge, in one made the lowest empty state another band's, and moved the d states' centre up by up to 0.4 eV and the anion's p down by up to 0.6 in the five where those were compared, while another choice of orbitals often changes a share by 10 to 60% of itself."}, "notes": ["Our DFT code projects the states on free atoms' orbitals, made orthogonal by Löwdin's method, and our own script averages over energy, so counts and shares are approximate.", "A shell's centre is the mean energy of the middle 80% of its filled states, over all its element's atoms, and its marks are the means around their 10% and 90% points. Its count includes its share of the bonds, so a formally empty shell has one too.", "What a shell has below the lowest energy that is counted, as in the 2s bands of N, O and F, is left out, so its count can be short.", "Energies are from the valence-band top, and states are counted down to −12 eV. A shell may have gaps between its marks, so its centre is a mean and needn't be a level. Weight in a distant band can pull a mark far out, and the centre too.", "The U lowers the filled states of the shell that it acts on and raises the empty ones, so these figures depend on its size.", "The shares of the highest filled and the lowest empty state are means over any states that are degenerate with them. Those within 0.3 eV can differ, since a flatter band nearby can outweigh that state.", "The rest of the states lies in shells that aren't named, such as most elements' outer s, or in no orbital, as between the atoms. Most metals' empty p shells aren't projected on, so their neighbours' counts and shares take in part of that weight.", "The empty d shell of Sr is projected on for the shares, and not for the counts.", "The d shell of Sr is wide enough to take in part of the neighbours' states, so its weight in the filled states can be too high.", "The remaining notes are on the crystal's structure and ground state.", "In our tests on five chlorides and bromides, the gap in r²SCAN with a U was up to 1.5 eV too narrow. We have tested no fluoride, whose gap may be several eV too narrow.", "r²SCAN+U can choose the wrong magnetic order, or give one to a crystal that really has none."], "caution": "The crystal's structure or ground state is in some doubt; see the notes after the results.", "values": {"filled_shells": {"Cr 3d": {"electrons_per_atom": 3.9, "centre_eV": -1.99, "lower_mark_eV": -4.9, "upper_mark_eV": 0.0}, "O 2p": {"electrons_per_atom": 5.0, "centre_eV": -4.49, "lower_mark_eV": -7.9, "upper_mark_eV": -1.8}, "H 1s": {"electrons_per_atom": 0.3, "centre_eV": -7.44, "lower_mark_eV": -8.0, "upper_mark_eV": -4.7}, "F 2p": {"electrons_per_atom": 5.7, "centre_eV": -3.46, "lower_mark_eV": -4.8, "upper_mark_eV": -2.3}}, "shares_within_0.3_eV_of_the_valence_band_top_percent": {"Cr 3d": 69, "F 2p": 25, "O 2p": 2, "Sr 4d": 1, "the rest": 3}, "shares_within_0.3_eV_of_the_conduction_band_bottom_percent": {"Cr 3d": 80, "F 2p": 11, "the rest": 9}, "shares_of_the_highest_filled_state_percent": {"Cr 3d": 68, "F 2p": 28, "Sr 4d": 1, "the rest": 3}, "shares_of_the_lowest_empty_state_percent": {"Cr 3d": 81, "F 2p": 9, "the rest": 9}}, "structure": {"cell": {"a": 7.776, "b": 19.723, "c": 10.746}, "sites": [["Sr", "8e", 0.25, 0.2188, 0.25], ["Sr", "8f", 0, 0.1183, 0.5469], ["Cr", "8e", 0.25, 0.0343, 0.25], ["Cr", "8f", 0, 0.1841, 0.9338], ["O", "8f", 0, 0.085, 0.9546], ["H", "16g", 0.103, 0.0615, 0.9235], ["F", "8f", 0, 0.0308, 0.2128], ["F", "8f", 0, 0.1797, 0.7554], ["F", "8f", 0, 0.1988, 0.1105], ["F", "8f", 0, 0.2191, 0.3998], ["F", "16g", 0.202, 0.1046, 0.3653], ["F", "16g", 0.2104, 0.0339, 0.6271], ["F", "16g", 0.2423, 0.1885, 0.9225]], "relaxed_in": "r²SCAN+U (U = 1 eV on Cr)", "starting_structure": "a measured one from the Crystallography Open Database"}, "ground_state": {"method": "r²SCAN+U", "program": "our DFT code", "energy_above_hull_meV_per_atom": 0, "magnetic_order": "antiferromagnetic", "kind_of_order_is_decided_in_this_method": false}, "notes_on_the_results": {"notes": ["The remaining notes are on the crystal's structure and ground state.", "The magnetic order is undecided, since the lowest states are too close to rank with confidence.", "The gap depends on the order: in r²SCAN+U and on the same k-points, another state, with a net moment of 3.0 μB per formula unit, has a gap that is 0.08 eV narrower."]}, "run_times": {"this_property": ["Our DFT code, r²SCAN+U single point with density of states, 2 runs (68 atoms, 48 k-points, 384-point k-mesh for the density of states, spin-polarised): 52 to 63 min each on 16 vCPUs (Intel Xeon).", "Of these, the runs added for the analysis of the shells (methods run: r²SCAN+U) used 17 vCPU-hours.", "Of these, the runs added for the analysis of the band edges (methods run: r²SCAN+U) used 14 vCPU-hours.", "A calculation may also rest on runs that weren't added for it."]}}